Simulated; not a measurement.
{"formula": "CdZn4Se5", "space_group": "I-4m2", "property": "point defect", "of": {"defect": "Zn on Cd's site"}, "method": {"name": "r²SCAN supercell at one k-point, searched from several starting structures in PBEsol, corrected for its size, and set against HSE06's band edges", "program": "VASP 6.6.1, with our DFT code for the band edges and the permittivity, and pydefect 0.10.1 for the correction", "known_error": "This sort of defect wasn't checked systematically, but donors' levels deeper than 0.1 eV were 0.4 eV from measured ones on average, and anion vacancies' 0.6 eV; formation energies were 0.5 eV off for Schottky and Frenkel pairs, nearly all in halides, and a like calculation of neutral oxygen vacancies was 0.8 eV off."}, "notes": ["Charges from +2 to −2 were calculated, in a supercell of 90 atoms whose images lie 12.2 Å apart. There, at one mean-value k-point, away from Γ, VASP relaxed 14 defect structures with PBEsol, and then, with r²SCAN, the best at each charge that the defect held. A relaxation stops, often at its first step in the second functional, once it is predicted to gain under 4 meV more in the first or 8 meV in the second, and that gain is counted. One that runs out of steps may have up to 50 meV left. The size correction (after Kumagai and Oba) uses a static permittivity of 9.6 to 9.8 by axis.", "An electron that might trap itself beside it wasn't sought. Only the nearest neighbours are listed, so longer bonds may be left out.", "The remaining notes are on the crystal's structure and ground state.", "The gap in r²SCAN is typically 20 to 30% too narrow, by our tests."], "caution": "The crystal's structure or ground state is in some doubt; see the notes after the results.", "values": {"host_band_gap_eV": 2.11, "stable_charges": [0], "transition_levels": [], "formation_energy_with_fermi_level_at_valence_band_top_eV": {"0": -0.03}, "formation_energy_with_fermi_level_in_mid_gap_eV": -0.03, "growth_for_these_energies": {"favours_the_defect": "most", "chemical_potentials_from_elements_at_0_K_eV": {"Zn": -0.17, "Cd": 0.0}, "in_equilibrium_with": ["the phases into which the crystal would decompose, in its place", "solid CdSe from the Materials Project", "solid ZnSe from the Materials Project"]}}, "structure": {"cell": {"a": 4.057, "c": 28.986}, "sites": [["Cd", "2a", 0, 0, 0], ["Zn", "4e", 0, 0, 0.2019], ["Zn", "4e", 0, 0, 0.3944], ["Se", "2c", 0, 0.5, 0.25], ["Se", "4f", 0, 0.5, 0.0578], ["Se", "4f", 0, 0.5, 0.6537]], "relaxed_in": "r²SCAN", "starting_structure": "a calculated one from the Materials Project"}, "ground_state": {"method": "r²SCAN", "program": "our DFT code", "energy_above_hull_meV_per_atom": 9, "magnetic_order": "none"}, "notes_on_the_results": {"notes": ["Aligned by the mean electrostatic potential, HSE06's valence-band top lies 0.32 eV below r²SCAN's, and its conduction-band bottom 0.21 eV above r²SCAN's, whose gap is 1.59 eV with the supercell's settings. Unless it is said below, a deep level stays put while those edges move, so its depth changes by that edge's shift.", "The defect is neutral at every Fermi level, with no level in the gap.", "At a charge of 0, it has 4 Se at 2.48 Å, where Cd had 4 Se at 2.63 Å.", "These energies put the crystal 9 meV per atom above its competing phases of other formulas, which is within the functional's error, so it is taken as level with them, which narrows the chemical potentials' range or fixes them.", "When neutral it costs about nothing, so it mixes freely with the host.", "The remaining notes are on the crystal's structure and ground state.", "Learned potentials relaxed some other structures of this formula and put them higher, and DFT didn't calculate them, so one may still be lower."]}, "run_times": {"this_property": ["Our DFT code, r²SCAN single point (10 atoms, 49 k-points): 10 s on 4 vCPUs (AMD EPYC).", "Our DFT code, HSE06 single point with band energies (10 atoms, 49 k-points, bands at 1 k-point): 58 s on 16 vCPUs (AMD EPYC).", "Our DFT code, r²SCAN single point with band energies (10 atoms, 81 k-points, bands at 4 k-points): 14 s on 4 vCPUs (AMD EPYC).", "Our DFT code, r²SCAN DFPT Γ-point phonons, permittivity and Born charges with their ground state (10 atoms, 81 k-points, 200-point k-mesh for the density and further k-points of its own for the field's response): 99 s on 16 vCPUs (AMD EPYC).", "pydefect, finite-size charge corrections, 12 runs: 2 to 3 s each on 4 vCPUs, summing to 29 s.", "Its runs, timed or not, include those on the perfect crystal, and any on an element, but not those behind its hull of competing phases."]}}